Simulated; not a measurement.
{"formula": "Ba2Mg4SnGe3", "space_group": "P-4m2", "property": "Bader charges", "method": {"name": "r²SCAN, with Bader's analysis of the density", "program": "our DFT code", "known_error": "In our tests on over 100 crystals, our DFT code's and VASP's mean charges of an element differed by 0.01 e in the median, and by about 0.3 e at most, in perchlorates, where our DFT code's match a calculation with all the electrons."}, "notes": ["Sites are numbered by element in the order of the structure's list, and are given only where an element's atoms differ by 0.05 e or more.", "A Bader charge is not an oxidation state: in a salt it's usually smaller, and in an alloy it also counts how the atoms share the space.", "Our own script averages the atoms' charges, and gives any maximum of the density on a bond between two like atoms of a non-metal or metalloid to those atoms.", "Electrons between the atoms, as in an electride, count as an atom's unless the density has a maximum there.", "The values leave out spin–orbit coupling."], "values": {"mean_charges_e": {"Ba": 1.2, "Mg": 1.48, "Sn": -1.46, "Ge": -2.28}, "charges_of_unlike_sites_e": {"Ge1": -1.47, "Ge2": -2.69}, "mean_basin_volumes_Å3": {"Ba": 28.7, "Mg": 7.8, "Sn": 40.0, "Ge": 42.9}}, "structure": {"cell": {"a": 4.717, "c": 11.554}, "sites": [["Ba", "2g", 0, 0.5, 0.2456], ["Mg", "1a", 0, 0, 0], ["Mg", "1b", 0.5, 0.5, 0], ["Mg", "2g", 0, 0.5, 0.6408], ["Sn", "1c", 0.5, 0.5, 0.5], ["Ge", "1d", 0, 0, 0.5], ["Ge", "2g", 0, 0.5, 0.8705]], "relaxed_in": "r²SCAN", "starting_structure": "a calculated one from the Alexandria database"}, "ground_state": {"method": "r²SCAN", "program": "our DFT code", "energy_above_hull_meV_per_atom": 29, "magnetic_order": "none"}, "run_times": {"this_property": ["Our DFT code, r²SCAN single point with Bader charges (10 atoms, 384 k-points): 34 s on 4 vCPUs (AMD EPYC)."]}}